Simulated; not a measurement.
{"formula": "NbMn2", "space_group": "P6_3/mmc", "property": "Bader charges", "method": {"name": "r²SCAN, with Bader's analysis of the density", "program": "our DFT code", "known_error": "In our tests on over 100 crystals, our DFT code's and VASP's mean charges of an element differed by 0.01 e in the median, and by about 0.3 e at most, in perchlorates, where our DFT code's match a calculation with all the electrons."}, "notes": ["Sites are numbered by element in the order of the structure's list, and are given only where an element's atoms differ by 0.05 e or more.", "A Bader charge is not an oxidation state: in a salt it's usually smaller, and in an alloy it also counts how the atoms share the space.", "Our own script averages the atoms' charges, and gives any maximum of the density on a bond between two like atoms of a non-metal or metalloid to those atoms.", "Electrons between the atoms, as in an electride, count as an atom's unless the density has a maximum there.", "The remaining notes are on the crystal's structure and ground state.", "A non-collinear magnetic order, of which none was calculated, may be lower.", "r²SCAN can give a metal moments that are too large, or that the real one lacks, and can choose the wrong order."], "caution": "The crystal's structure or ground state is in some doubt; see the notes after the results.", "values": {"mean_charges_e": {"Nb": 0.62, "Mn": -0.31}, "charges_of_unlike_sites_e": {"Mn1": -0.36, "Mn2": -0.29}, "mean_basin_volumes_Å3": {"Nb": 16.3, "Mn": 13.8}}, "structure": {"cell": {"a": 5.028, "c": 8.047}, "sites": [["Nb", "4f", "1/3", "2/3", 0.069], ["Mn", "2a", 0, 0, 0], ["Mn", "6h", 0.8281, 0.6562, 0.25]], "relaxed_in": "r²SCAN", "starting_structure": "a calculated one from the Materials Project"}, "ground_state": {"method": "r²SCAN", "program": "our DFT code", "energy_above_hull_meV_per_atom": 0, "magnetic_order": "antiferromagnetic"}, "notes_on_the_results": {"notes": ["The remaining notes are on the crystal's structure and ground state.", "In its magnetic order, a distortion strains the crystal by up to 1.3% and shifts atoms by up to 0.08 Å, which is averaged out in the structure that is given."]}, "run_times": {"this_property": ["Our DFT code, r²SCAN single point with Bader charges (24 atoms, 240 k-points, spin-polarised): 95 s on 16 vCPUs (AMD EPYC)."]}}